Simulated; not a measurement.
{"formula": "BaCrO4", "space_group": "Pnma", "property": "a U for most anions' p and metals' d shells, and the gap", "method": {"name": "ACBN0, starting from the crystal as relaxed in r²SCAN", "program": "Octopus 16.4; Quantum ESPRESSO 7.5", "run_in": "PBEsol+U by ACBN0", "as_run": ["Octopus calculated a U, less its J, for each shell below, from its own orbitals and occupations by ACBN0, self-consistently in PBEsol, without spin or spin–orbit coupling and with no atom moved."], "by_quantity": ["band gap: PBEsol with ACBN0's U's"], "in_general": "ACBN0 gives most anions' p shells and most metals' filled or filling d shells a U, from their Hartree–Fock energy, self-consistently in PBEsol without spin–orbit coupling. Its orbitals aren't orthogonalised, which can change gaps by 1 eV. A magnet starts from its ground state's order, and its orbitals' states aren't searched. On 67 crystals, four magnetic, our tests missed measured gaps by 0.5 eV on average, and by up to 2.4. Octopus calculates the U's and the bands, and Quantum ESPRESSO checks the gap with the same U's. Our own scripts read the gaps from them."}, "notes": ["Octopus calculated a U, less its J, for each shell below, from its own orbitals and occupations by ACBN0, self-consistently in PBEsol, without spin or spin–orbit coupling and with no atom moved.", "The band edges were sought on the k-mesh, and at the ground state's own edges and nearest valleys."], "values": {"band_gap_by_ACBN0_in_eV": 3.29, "mean_U_of_the_most_electronegative_anion's_p_shell_by_ACBN0_in_eV": 7.0}, "structure": {"cell": {"a": 9.102, "b": 5.534, "c": 7.337}, "sites": [["Ba", "4c", 0.1836, 0.25, 0.1556], ["Cr", "4c", 0.058, 0.25, 0.6939], ["O", "4c", 0.1822, 0.25, 0.5334], ["O", "4c", 0.3907, 0.25, 0.8856], ["O", "8d", 0.0816, 0.0091, 0.8222]], "relaxed_in": "r²SCAN", "starting_structure": "a calculated one from the Materials Project"}, "notes_on_the_results": {"notes": ["Hubbard U: Cr 3d 1.39, O1 2p 7.09, O2 2p 7.05 and O3 2p 6.85 eV. No other shell gets one. A state counts towards a U by its share on that shell, so the U is smaller, often by half, where the shell's band mixes with another.", "Band gap: those U's give 3.29 eV (Quantum ESPRESSO, which checks it, gives 3.33 eV). It is indirect, and the least direct one is 3.31 eV. In plain PBEsol, on the same structure, the gap is 2.94 eV."]}, "run_times": {"this_calculation": ["Octopus, PBEsol ACBN0 self-consistent DFT+U ground state with a second run without U (24 atoms, 16 k-points, 34×44×54 real-space grid): 46 min on 16 vCPUs (AMD EPYC)."]}}